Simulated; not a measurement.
{"formula": "Ca4IrPd", "space_group": "C2/c", "property": "relaxed structure and formation energy", "method": {"name": "r²SCAN", "program": "our DFT code", "known_error": "On alloys and other crystals with few anions or none in our tests, it missed measured formation enthalpies by 0.05 eV per atom and volumes by 1.5% on average. Its competing phases and elements may have used any of our builds. Put on one zero, their energies agreed within 0.13 meV per atom in nine of ten, but about one magnetic run in fifty ended in another state."}, "notes": ["A learned potential took the relaxation's first steps, and DFT finished it. No distortion of lower symmetry was looked for, except any that an order of spins or orbitals brings, so the crystal may be unstable against one.", "The values with spin–orbit coupling rest on a further run, with no atom moved. All the others leave it out. In our tests on six compounds, our DFT code and VASP differed by 0.01 eV per atom on average in the coupling's effect on the formation energy.", "The hull is built from a list of measured and predicted phases of these elements, in the same method. Most of those were relaxed by a learned potential and then loosely by DFT, which in a few left the potential's cell as it was.", "In our tests the cohesive energies of 22 transition metals missed by 0.4 eV per atom on average, and a compound carries its elements' errors in proportion.", "The states at the Fermi level are averaged over about 0.1 eV.", "A label such as Ca1 counts that element's sites, in the structure's order.", "The formation energy is relative to fcc Ca, fcc Ir and fcc Pd (ferromagnetic in r²SCAN, unlike the real metal; the moments lower that metal by about 10 meV per Pd atom).", "Our list of phases has no other structure of this formula, so none was compared."], "caution": "Some of these results are doubtful; see the notes after them.", "structure": {"cell": {"a": 9.165, "b": 13.411, "c": 6.336, "beta": 122.87}, "sites": [["Ca", "8f", 0.1227, 0.173, 0.0914], ["Ca", "8f", 0.2031, 0.44, 0.2705], ["Ir", "4e", 0, 0.0019, 0.25], ["Pd", "4e", 0, 0.638, 0.25]], "relaxed_in": "r²SCAN", "before_relaxation": {"source": "a calculated one from the Alexandria database", "space_group": "C2/c", "cell": {"a": 9.191, "b": 13.454, "c": 6.347, "beta": 122.41}, "sites": [["Ca", "8f", 0.1222, 0.1734, 0.0903], ["Ca", "8f", 0.2029, 0.4397, 0.2735], ["Ir", "4e", 0, 0.0019, 0.25], ["Pd", "4e", 0, 0.6372, 0.25]]}}, "values": {"formation_energy_eV_per_atom": -0.456, "energy_above_hull_meV_per_atom": 5, "cohesive_energy_eV_per_atom": 3.72, "band_gap_eV": 0.0, "states_at_fermi_level_per_eV_per_atom": 0.4, "unenhanced_sommerfeld_coefficient_mJ_per_K2_per_mol_of_atoms": 0.94, "density_g_per_cm3": 4.66, "volume_Å3_per_atom": 27.26, "magnetic_order": "none", "formation_energy_with_spin_orbit_eV_per_atom": -0.441, "band_gap_with_spin_orbit_eV": 0.0, "states_at_fermi_level_with_spin_orbit_per_eV_per_atom": 0.41, "dimensions_of_bonding": 3, "is_polar": false, "nearest_neighbours_Å": {"Ca–Ir": 2.88, "Ca–Pd": 2.96}, "neighbours": {"Ca1": "2 Ir at 2.96 and 2.97 Å, 2 Pd at 3.07 and 3.12 Å and 8 Ca at 3.40 to 3.77 Å", "Ca2": "2 Ir at 2.88 and 2.91 Å, 2 Pd at 2.96 and 3.20 Å and 9 Ca at 3.40 to 3.79 Å", "Ir": "8 Ca at 2.88 to 2.97 Å and 2 Ir at 3.17 Å", "Pd": "8 Ca at 2.96 to 3.20 Å"}, "lowest_mixture_of_other_formulas": [{"formula": "Ca5Ir2", "space_group": "C2/c", "share_of_atoms": 0.583, "formation_energy_eV_per_atom": -0.347, "structure_is_from": "Alexandria"}, {"formula": "Ca3Pd2", "space_group": "R-3", "share_of_atoms": 0.417, "formation_energy_eV_per_atom": -0.621, "structure_is_from": "the Materials Project"}], "energy_above_that_mixture_meV_per_atom": 5}, "notes_on_the_results": {"notes": ["In a separate calculation of its elastic constants at 0 K, a strain lowered the structure's energy, so it came out mechanically unstable. These values are for it undistorted.", "The relaxed crystal is itself among the listed phases, one from Alexandria.", "No lower state came from starting with parallel spins."]}, "run_times": {"relaxation_and_ground_state": ["The learned potential PET-MAD, first guess at the structure, which DFT may not use (12 atoms): 12 s on 4 vCPUs (AMD EPYC).", "Our DFT code, r²SCAN single point, 2 runs (12 atoms): 19 s (120 k-points, light settings) and 34 s (36 k-points, spin-polarised) on 4 vCPUs (AMD EPYC).", "Our DFT code, r²SCAN single point, 3 runs (12 atoms): from 12 s to 16 s (both of those: 120 k-points, spin-polarised, light settings) on 16 vCPUs (AMD EPYC), summing to 42 s.", "Our DFT code, r²SCAN relaxation (12 atoms, 120 k-points, 5 steps): 21 s on 16 vCPUs (AMD EPYC).", "Our DFT code, r²SCAN single point with band energies (12 atoms, 150 k-points, bands at 222 k-points): 17 s on 16 vCPUs (AMD EPYC).", "Our DFT code, r²SCAN single point with density of states (12 atoms, 60 k-points, 480-point k-mesh for the density of states): 16 s on 16 vCPUs (AMD EPYC).", "Our DFT code, r²SCAN+SOC single point with density of states (12 atoms, 60 k-points, 480-point k-mesh for the density of states): 47 s on 16 vCPUs (AMD EPYC).", "Together these used 42 vCPU-minutes."]}}